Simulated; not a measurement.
{"material": "amorphous InGaZnO₄", "defect": "interstitial K", "method": "These results are calculated by density functional theory, in the hybrid HSE06 unless a key names another functional. The film is modelled by 6 periodic cells, with no surface, which were chosen from 8 for a low energy and a wide gap. First the learned potential PET-MAD-S 1.6 quenched them from the melt at about 60 K/ps, with springs to keep hot anions from pairing. r²SCAN then aged each by keeping whichever of over 100 local disturbances lowered it, and r²SCAN+rVV10 relaxed it to zero stress. Plain r²SCAN then relaxed its atoms once more. Each site is a random hollow of a cell. The film only relaxes about the defect, and isn't melted or annealed with it, so an impurity that was there during growth may be bonded otherwise. The search can move the defect by a bond or more, and to another place at each charge. Our plane-wave PAW DFT code relaxed each charge at fixed volume and spin, first in r²SCAN (500 eV) from distorted starts and from the neighbouring charges' structures, and then in HSE06 (450 eV) from the best of those, at the k-point (¼, ¼, ¼), with Γ too for the band edges. Spin–orbit coupling and zero-point motion are left out. Charged cells have Kumagai and Oba's correction, and vertical levels that of Gake et al., both in our own code, with the film's dielectric constants from perturbation theory in r²SCAN, at Γ in one to three of its cells.", "known_error": "In our tests, mostly on vacancies, H and main-group guests in oxides and nitrides, a site's thermodynamic level in HSE06 moved by 0.05 eV in VASP at the same structures (root mean square), by 0.2 in a cell four times as large, and by 0.2 with 60% more starts, which moved a mean of six sites by 0.1. Most hardly moved, and a few by 1 eV or more. Those starts moved HSE06's vertical levels by 0.4 eV, and formation energies in both HSE06 and r²SCAN by 0.2, apart from two sites in Si₃N₄. Where we compared them, HSE06's gaps of such cells lay from about 1.5 eV under measured ones (SiO₂ and AlN) to about 1 over (Nb₂O₅), so whether a level near an edge is in a real film's gap isn't settled.", "check_against_measurements": "In HSE06, eleven vertical levels in amorphous oxides were 0.9 eV from measured absorption, photoemission and detrapping energies (root mean square), which misses our bar of 0.6, though an absorption also has the attraction that these leave out. The error in a change was 1.2 eV, against 2.1 for predicting none. HSE06's thermodynamic levels in two silicate glasses failed against redox potentials in melts: under 80% of pairs were in order, and changes were worse than predicting none. A melt compensates each charge and these cells don't, and the errors follow the defect's charge, by about 1 eV for each unit.", "definitions": "A level is the Fermi level at which two relaxed charges are equal in energy, whatever barrier lies between them. A vertical level keeps the atoms of its first charge, and has no attraction between electron and hole. Each method's edges are its own highest filled and lowest empty levels of the same cell with nothing added. They can be tail states, and they and the film's own traps can lie on the miscoordinated atoms that a fast quench leaves. U is the level at which a charge gains an electron less that at which it loses one. It is given only at sites where every carrier is on or beside the defect, and the spin on the K changes in both steps with no bond between anions made or broken, so its mean needn't be the difference of the mean levels. A carrier counts as spread if under about half of it lies in a sphere of 15 atoms' volume. So small a cell can't hold a shallow, hydrogen-like state. A state with no unpaired electron is spin-restricted. Each method has its own state of each charge, which is the lowest that it found, except that one with a spread carrier has to be 0.7 eV lower to count, and one with a carrier trapped elsewhere 0.5 eV. Charges that weren't tried can be lower, as the film itself can trap further carriers. A bond is any contact within 0.45 Å of the covalent radii's sum that no third atom bridges at over 80°. Formation energies have the Fermi level at the method's own valence edge, and exchange atoms with bcc K. They leave out what the glass itself gained, where undoing the defect shows a gain. If the K held all the change, its formal valence would be the charge.", "charges_tried": ["+1", "0"], "sites": 6, "levels": [{"charges": "+1/0", "above_valence_edge_in_hse06_ev": null, "below_conduction_edge_in_hse06_ev": null, "above_valence_edge_by_site_in_hse06_ev": [null, null, null, null, null, null], "notes_on_hse06": ["At all 6 sites there is no value, as a carrier is spread over the cell at charge 0."]}], "states_in_hse06": [{"charge": "+1", "sites_where_it_is_the_lowest_of_the_charges_tried_somewhere_in_the_gap": 6, "sites_by_unpaired_electrons": {"0": 6}, "bonds_of_the_added_K": {"O": {"mean_number": 7.0, "mean_length_angstrom": 2.71}, "Zn": {"mean_number": 0.3, "mean_length_angstrom": 2.87}}, "formation_energy_in_r2scan_ev": {"mean": -2.58, "standard_deviation": 0.69, "sites": 6}}, {"charge": "0", "sites_by_where_its_carriers_lie": {"some spread over the cell": 6}, "sites_where_it_is_the_lowest_of_the_charges_tried_somewhere_in_the_gap": 0}], "film": {"cells": 6, "atoms_in_a_cell": {"Ga": 15, "In": 15, "O": 60, "Zn": 15}, "atoms_of_all_its_cells_by_number_of_bonds_in_r2scan": {"Ga": {"4": 48, "5": 37, "6": 5}, "In": {"5": 43, "6": 47}, "O": {"2": 1, "3": 147, "4": 210, "5": 2}, "Zn": {"3": 1, "4": 60, "5": 28, "6": 1}}, "density_in_r2scan_rvv10_g_per_cm3": 6.09, "static_dielectric_constant_in_r2scan": 12.78, "electronic_dielectric_constant_in_r2scan": 4.14, "gap_in_hse06_ev": 2.69, "gap_in_r2scan_ev": 1.5, "cells_found_to_trap_one_hole_stably_with_nothing_added_in_hse06": "6 of 6", "level_of_that_hole_above_valence_edge_in_hse06_ev": {"mean": 0.62, "standard_deviation": 0.11, "sites": 6}, "cells_found_to_trap_one_electron_stably_with_nothing_added_in_hse06": "0 of 6"}, "run_times": ["a batch of r²SCAN relaxations in our DFT code, 44 runs (105 to 106 atoms): 16 to 701 s each on 16 vCPUs (AMD EPYC).", "a batch of r²SCAN single points in our DFT code, 6 runs (105 atoms): 10 to 14 s each on 16 vCPUs (AMD EPYC).", "a batch of HSE06 relaxations in our DFT code, 25 runs (105 to 106 atoms): 83 to 843 s each on 16 vCPUs (AMD EPYC).", "a batch of HSE06 single points in our DFT code, 6 runs (105 atoms): 35 to 43 s each on 16 vCPUs (AMD EPYC)."]}